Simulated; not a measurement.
{"formula": "Ca2Co2Ga", "space_group": "Immm", "property": "magnetocrystalline anisotropy and orbital moments", "method": {"name": "r²SCAN with spin–orbit coupling, in the projected form, by second variation, summed by tetrahedra", "program": "dft", "known_error": "On 20 ferromagnetic metals in our tests, given their measured structures and orders, it had the measured easy direction for 16 and the anisotropy constant within a factor of two for 10, but another order can reverse its sign. r²SCAN has no unique form for spins that can tilt. On 60 random magnets with small cells, in the DFT code but with smearing, older PAW data and coarser k-meshes, the spin–orbit part in its multicollinear form, which we trust less, differed from the projected form's by a median of 21%, and had the other sign for 6. In the projected form, second variation came within 10% of self-consistent runs for 56 of the 58 of those that had both."}, "notes": ["The anisotropy is for 0 K, and includes the dipolar energy. We haven't tested the orbital moments against measurements.", "The remaining notes are on the crystal's structure and ground state.", "r²SCAN puts the magnetic metals Cr, Fe and Co too low in energy beside many of their compounds, so one that has been made can seem unstable, most of all where that element is among its competing phases.", "r²SCAN can give a metal moments that are too large, or that the real one lacks, and can choose the wrong order."], "caution": "The crystal's structure or ground state is in some doubt; see the notes after the results.", "values": {"anisotropy_constant_MJ_per_m3": 0.22, "anisotropy_energy_meV_per_magnetic_atom": 0.066, "easy_axis": "c", "hard_axis": "[0.43 1 0]", "direction_is_clear_of_the_k_point_error": true, "orbital_moments_μB": {"spins along c": {"Co": 0.087}, "spins along [1 −0.29 0]": {"Co": 0.08}}}, "structure": {"cell": {"a": 4.163, "b": 5.063, "c": 9.265}, "sites": [["Ca", "4i", 0, 0, 0.3042], ["Co", "4g", 0, 0.2667, 0], ["Ga", "2b", 0, 0.5, 0.5]], "relaxed_in": "r²SCAN", "starting_structure": "a calculated one from the Alexandria database"}, "ground_state": {"method": "r²SCAN", "program": "dft", "energy_above_hull_meV_per_atom": 172, "magnetic_order": "antiferromagnetic"}, "notes_on_the_results": {"notes": ["In the calculated order, spins are parallel out to 2.36 Å, and opposed in all of the Co–Co pairs at 2.70 Å. The real crystal's pattern can be another.", "Spin–orbit coupling is added to the collinear state by second variation. In r²SCAN the spin moments within atomic spheres are Co ±1.57 μB.", "The easiest direction is c. Spins along [1 −0.29 0] cost 0.066 meV per magnetic atom more, and along [0.43 1 0], the hardest, 0.208. The barrier between the first two is K = 0.217 MJ/m³, to within about 0.018 from the k-points and how they are summed. The order has less symmetry than the crystal, and this is for the domain whose spins are reversed by the shortest step along [1 −1 1] and kept by that along [111].", "In meV per magnetic atom, the energy along [1 −0.29 0] less that along c is made of +0.052 from spin–orbit coupling in second variation with smearing, +0.011 from removing the smearing and +0.003 from the dipolar fields between the atoms (without a sample's shape). Half the change in each element's spin–orbit energy is Ca −0.004, Co +0.006, Ga +0.052. That splits what two elements cause together equally between them, and would add up to the first part if second order were exact.", "Orbital moments are means over a site's atoms, projected on orthogonalised (Löwdin) atomic orbitals, in second variation, and positive where parallel to the atom's spin.", "The dipolar part is summed over the spin density of the run without spin–orbit coupling. It leaves out each atom's field on itself, taking an atom to be all the points that lie nearest to it. With touching spheres as the atoms, it would be +0.002 meV per magnetic atom, in place of +0.003.", "In its projected form, r²SCAN sees the spin density only along the direction that is being tested, so a tilt of the spins away from that direction has no exchange field.", "The finest k-mesh has 1,536 points. The directions' energies are summed on it by tetrahedra, which have no smearing but converge more slowly with the k-mesh. The density, the spin and orbital moments and the elements' shares have a Gaussian smearing of 0.1 eV. The PAW data and the cutoff, of 561 eV, are the defaults of the DFT code.", "The remaining notes are on the crystal's structure and ground state.", "Against the structure on which the magnetic orders were first compared, the lowest one's relaxation strains the crystal by up to 3.6% and shifts atoms by up to 0.07 Å."]}, "run_times": {"this_property": ["r²SCAN single point (10 atoms, 192 k-points, spin-polarised): 38 s on 8 vCPUs (Intel Xeon).", "NumPy and SciPy, dipolar sum over the spin density: 6 s on 8 vCPUs (Intel Xeon).", "r²SCAN single point with force-theorem magnetic anisotropy, continued from the converged state (10 atoms, 192 k-points, 1,536-point k-mesh for the non-self-consistent bands, spin-polarised): 7.8 min on 8 vCPUs (Intel Xeon).", "Together these used 69 vCPU-minutes."]}}